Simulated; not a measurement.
{"formula": "Rb2Y2TiSe6", "space_group": "C2/m", "property": "spin–orbit splittings at the band edges", "method": {"name": "r²SCAN with spin–orbit coupling", "program": "dft", "known_error": "In our tests on 11 semiconductors with no atom heavier than tellurium, r²SCAN's split-off energies were typically 5% under the measured ones (in Carrier and Wei, arXiv:cond-mat/0403409), while its gaps are usually too narrow, and its spin splittings have had only one test against measurement (Sakano et al., arXiv:1205.3005)."}, "notes": ["The bands, and so the gap, were made self-consistent with spin–orbit coupling, with no atom moved.", "The crystal has an inversion, which with time reversal keeps every level twofold, so no band's spins are split.", "Coordinates of k are in the reciprocal axes of the conventional cell."], "caution": "Some of these results are doubtful; see the notes after them.", "values": {"r²SCAN_gap_without_the_coupling_eV": 1.09, "r²SCAN_gap_with_the_coupling_eV": 0.96, "valence_top_at": "Γ", "conduction_bottom_at": "zone-boundary point k = (0, 1, 0)", "valence_spin_splitting_meV": 0, "valence_spin_splitting_coefficient_α_eV_Å": 0, "conduction_spin_splitting_meV": 0, "conduction_spin_splitting_coefficient_α_eV_Å": 0}, "structure": {"cell": {"a": 6.951, "b": 11.935, "c": 8.392, "beta": 106.99}, "sites": [["Rb", "4g", 0, 0.1737, 0], ["Y", "4h", 0, 0.3328, 0.5], ["Ti", "2c", 0, 0, 0.5], ["Se", "4i", 0.24, 0, 0.3116], ["Se", "8j", 0.2222, 0.1527, 0.6904]], "relaxed_in": "r²SCAN+rVV10", "starting_structure": "a calculated one from the Alexandria database"}, "ground_state": {"method": "r²SCAN+rVV10", "program": "dft", "energy_above_hull_meV_per_atom": 49, "magnetic_order": "none"}, "notes_on_the_results": {"notes": ["Without the coupling, the valence edge at Γ has three levels within 614 meV. With it, the second pair of levels there lies 222 meV lower than the first, and the third 809 meV lower. The closest fit to one threefold level has a split-off energy of 417 meV. That doesn't count as a value, since levels so far apart may be unrelated, and fit by chance.", "Without the coupling, the conduction edge isn't a threefold level that lies clear of the other bands, so it gets no split-off energy.", "The remaining notes are on the crystal's structure and ground state.", "At its size, the gap in r²SCAN+rVV10 is typically 20 to 40% too narrow, by our tests, and can be under half the real one."]}, "run_times": {"this_property": ["r²SCAN single point, 2 runs (11 atoms): 13 s (30 k-points) and 27 s (135 k-points) on 4 vCPUs (Intel Xeon).", "r²SCAN single point with band energies (11 atoms, 30 k-points, bands at 77 k-points): 13 s on 16 vCPUs (Intel Xeon).", "r²SCAN single point with band energies (11 atoms, 30 k-points, bands at 35 k-points): 30 s on 4 vCPUs (Intel Xeon).", "r²SCAN+SOC single point with band energies (11 atoms, 30 k-points, with a search for the band edges over many further k-points): 32 s on 16 vCPUs (Intel Xeon).", "Together these used 17 vCPU-minutes."]}}